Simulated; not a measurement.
{"material": "amorphous SiO₂/largely crystalline HfO₂ with an oxide layer of 50% Ce and 50% Ti", "family": "dipole layers between amorphous silica and largely crystalline hafnia", "design": {"dopant": "Ti", "codopant": "Ce", "share": 50}, "added_cations_1e14_per_cm2": {"Ce": 3.63, "Ti": 3.63}, "method": "Learned potentials made this structure. NEP89 quenched the two films, and PET-MAD relaxed them, and then, with every mass set to 25 u, melted the middle of the stack at 5000 K, held it at 3200 K for 4.5 ps, cooled it to 1400 K in 9 ps and then to 100 K, and relaxed it. r²SCAN at 500 eV (PAW, Γ point, dipole correction) then relaxed it for up to 12 steps, towards 0.12 eV/Å. Atoms tagged 0 stayed where the potentials put them, and those tagged 2 moved as one body. The undoped stacks' and crystalline oxides' values were calculated beforehand in the DFT code, with the same PAW files. A threshold shift is the vacuum step of a blank, which is the same stack with a layer of HfO₂, less this stack's.", "check_against_measurements": "This method missed its check: for six elements, differences between mean shifts were 0.32 V off, where 0.25 was allowed and predicting no change gives 0.44. That supports a large change's direction, and not its size. The other quantities are unchecked. No measured shift was compared for Ce. Measured with Ti alone, in other stacks: about +0.25 V for 1 nm of its oxide (Maeng et al., Applied Physics Letters 96, 082905, 2010).", "limits": "There is no silicon channel, gate metal or fixed charge, and the layer was put at the interface by hand. The potentials have no explicit long-range electrostatics. PET-MAD's energies favour large dipoles more than r²SCAN's do, so it probably exaggerates differences between layers. The slab's free faces can set its gap. The melt's height is fixed by an assumed volume for each oxide, which the added thickness mostly repeats.", "note": "This is one small glass. Its step scatters from glass to glass by 0.6 to 1.2 V, depending on the layer, so only the mean of many is a prediction. A state's shares are as the DFT code divides it among the atoms, and another division would give other shares.", "zero_of_the_shifts": "The blank only adds HfO₂ to HfO₂, which should shift nothing, yet its vacuum step lies 0.26 ± 0.05 V from that of the stack with no layer, for an unknown cause. So the zero of these shifts is unsure by about that much, and those from the blank were mostly more negative than the measured ones.", "threshold_shift_of_all_cells_V": {"mean": -0.348, "standard_error": 0.055, "cells": 124, "mean_from_the_stack_with_no_layer": -0.085}, "r2SCAN": {"vacuum_step_hafnia_less_silica_eV": -0.565, "slab_gap_eV": 1.45, "highest_filled_state_shares": {"Si": 0.01, "O": 0.94, "Hf": 0.02, "Ti": 0.0, "Ce": 0.03}, "lowest_empty_state_shares": {"Si": 0.0, "O": 0.04, "Hf": 0.0, "Ti": 0.0, "Ce": 0.96}, "threshold_shift_V": -1.41, "largest_force_left_eV_per_angstrom": 0.082, "dopants": {"Ce": {"effective_coordination_number": 4.07, "oxygen_bond_angstrom": 2.168, "share_of_its_oxygens_on_Si": 0.36, "share_of_its_oxygens_on_Hf": 0.43}, "Ti": {"effective_coordination_number": 3.99, "oxygen_bond_angstrom": 1.843, "share_of_its_oxygens_on_Si": 0.35, "share_of_its_oxygens_on_Hf": 0.59}}, "Si_O_Si_bridges": 39, "oxygens_on_one_Si": 18, "O_O_bonds": 0}, "structure_from_the_learned_potentials": {"cell_angstrom": [10.5, 10.5, 29.0], "elements": "Si Si O O O Si O Si Si O O Si O O Si O O O O O O Si O O Si Si Si Si O O O Si O O O O Si O Si O O O O O Si O O O Si O O Si O Si O O Si O O O Si O Si O O O O O Si O Si O O O O Hf O Hf O Hf O O Hf O Hf Hf O O Hf O O O Hf O Hf O Hf O O O Hf O Hf O Hf Hf O Hf O O O O O O O O O O O O Hf O O O O Hf Hf O O Hf O O O Hf Hf Hf O Hf O O Hf O O O O O Ti O O Ti O O O O O Ti Ce O Ce O O O Ce O Ti O Ce O", "tags": "011011000100011110110110101111011001110111111100100100111010000011000100212111112222122221121212211111221112212111212121221212121222212221112211111111111111111111111111", "positions_angstrom": [[5.265, 9.789, 6.07], [7.506, 5.825, 9.113], [9.685, 9.465, 12.852], [4.364, 3.748, 6.474], [8.542, 5.19, 10.229], [1.004, 6.079, 12.157], [2.082, 4.79, 7.125], [4.171, 7.804, 8.083], [0.012, 1.104, 6.796], [1.156, 9.262, 10.709], [4.382, 6.175, 7.802], [0.307, 8.926, 5.805], [2.952, 1.602, 7.279], [0.237, 2.411, 17.257], [6.359, 7.429, 11.437], [1.629, 3.482, 15.394], [0.282, 10.182, 18.457], [5.263, 8.869, 7.447], [0.694, 4.945, 10.997], [9.894, 2.827, 10.51], [6.665, 4.502, 8.595], [3.592, 7.698, 11.202], [1.815, 2.944, 9.045], [0.81, 10.486, 5.908], [8.685, 1.721, 10.568], [8.231, 9.89, 6.042], [8.795, 6.426, 13.106], [2.532, 4.34, 14.334], [1.388, 5.168, 13.436], [3.562, 9.247, 11.707], [0.596, 0.721, 8.294], [1.187, 1.964, 16.031], [0.16, 2.704, 13.004], [3.448, 6.298, 5.434], [4.139, 8.991, 5.143], [9.289, 0.272, 10.426], [2.362, 10.206, 11.194], [7.699, 2.146, 9.359], [2.056, 1.378, 8.612], [4.85, 6.914, 11.81], [9.273, 8.142, 9.655], [8.69, 7.163, 14.524], [6.593, 6.938, 9.878], [5.336, 1.241, 12.416], [9.926, 4.407, 10.126], [3.281, 3.46, 13.241], [1.498, 8.148, 5.014], [10.365, 4.466, 8.601], [5.644, 2.962, 19.374], [6.758, 9.815, 5.383], [2.825, 8.132, 7.224], [6.383, 3.1, 9.365], [8.307, 6.558, 7.894], [2.994, 7.885, 5.617], [3.813, 7.924, 9.62], [2.75, 0.682, 9.897], [6.354, 2.491, 12.288], [8.932, 0.849, 6.433], [6.399, 8.994, 11.834], [9.318, 9.075, 5.116], [3.603, 5.219, 6.694], [0.397, 2.699, 6.686], [4.455, 2.186, 7.081], [5.073, 0.924, 6.244], [5.922, 3.304, 10.915], [2.258, 6.91, 11.615], [5.297, 2.321, 8.48], [10.45, 8.149, 7.223], [1.056, 3.74, 7.795], [7.452, 6.663, 12.291], [9.045, 8.014, 8.053], [8.076, 9.159, 7.475], [2.113, 5.768, 23.926], [2.134, 4.728, 20.363], [9.108, 5.768, 23.923], [7.902, 6.43, 16.294], [8.11, 2.268, 16.314], [3.819, 5.704, 19.634], [9.046, 4.849, 13.184], [5.712, 8.839, 18.462], [9.102, 2.958, 23.982], [2.107, 0.517, 23.932], [0.36, 1.809, 23.56], [0.364, 0.556, 21.977], [7.651, 1.027, 19.989], [9.115, 9.647, 22.463], [9.113, 0.519, 23.934], [0.359, 3.282, 22.174], [3.861, 7.058, 23.559], [7.127, 2.749, 18.728], [5.527, 9.829, 20.255], [5.61, 8.208, 23.986], [7.304, 5.976, 19.814], [5.606, 0.517, 23.919], [1.794, 8.789, 18.651], [7.368, 0.55, 21.976], [2.111, 4.395, 22.455], [9.105, 4.944, 20.307], [4.461, 7.89, 16.883], [9.413, 2.05, 19.578], [9.068, 8.848, 18.411], [5.717, 1.823, 20.538], [9.106, 4.393, 22.457], [7.346, 5.804, 21.976], [0.47, 5.826, 19.832], [3.79, 0.804, 19.877], [5.502, 10.392, 16.856], [5.604, 4.398, 22.459], [2.113, 2.96, 23.983], [3.177, 5.532, 15.219], [2.111, 8.21, 23.985], [0.907, 7.432, 14.689], [2.108, 9.773, 20.396], [8.996, 9.822, 16.413], [7.365, 8.528, 22.174], [7.005, 0.104, 14.356], [5.606, 5.766, 23.937], [9.239, 4.674, 15.933], [3.848, 0.548, 21.971], [4.364, 9.676, 14.343], [5.611, 9.639, 22.456], [5.603, 2.958, 23.983], [7.911, 7.764, 19.647], [3.862, 8.524, 22.166], [1.868, 8.902, 16.604], [3.856, 1.808, 23.552], [3.616, 9.924, 16.201], [3.858, 3.272, 22.158], [5.381, 7.033, 19.519], [7.36, 7.057, 23.561], [0.364, 8.528, 22.164], [0.365, 5.805, 21.972], [7.353, 3.278, 22.164], [9.105, 3.482, 17.806], [0.363, 7.062, 23.554], [2.112, 9.646, 22.457], [3.865, 5.801, 21.975], [7.352, 0.415, 16.297], [7.214, 8.045, 17.254], [4.306, 2.436, 18.674], [7.356, 1.811, 23.555], [9.116, 8.208, 23.986], [7.776, 5.25, 18.005], [0.093, 7.756, 19.404], [2.352, 6.835, 18.885], [2.562, 1.12, 16.231], [5.68, 10.121, 13.209], [7.456, 10.328, 18.41], [6.69, 3.266, 13.643], [9.89, 9.187, 11.089], [4.313, 5.116, 17.809], [0.228, 1.09, 15.03], [9.119, 10.067, 20.372], [3.658, 9.825, 18.413], [5.598, 4.443, 20.167], [0.37, 0.849, 19.934], [1.725, 2.717, 11.896], [7.904, 1.913, 11.974], [0.717, 6.047, 16.176], [9.769, 7.395, 16.955], [0.173, 4.926, 18.093], [6.124, 5.863, 15.612], [8.806, 3.048, 14.234], [1.966, 0.676, 12.388], [4.544, 6.146, 16.359], [10.137, 6.96, 12.229], [10.443, 9.336, 14.9], [1.924, 1.696, 19.871]]}, "structure_after_r2SCAN": {"cell_angstrom": [10.5, 10.5, 29.0], "elements": "Si Si O O O Si O Si Si O O Si O O Si O O O O O O Si O O Si Si Si Si O O O Si O O O O Si O Si O O O O O Si O O O Si O O Si O Si O O Si O O O Si O Si O O O O O Si O Si O O O O Hf O Hf O Hf O O Hf O Hf Hf O O Hf O O O Hf O Hf O Hf O O O Hf O Hf O Hf Hf O Hf O O O O O O O O O O O O Hf O O O O Hf Hf O O Hf O O O Hf Hf Hf O Hf O O Hf O O O O O Ti O O Ti O O O O O Ti Ce O Ce O O O Ce O Ti O Ce O", "tags": "011011000100011110110110101111011001110111111100100100111010000011000100212111112222122221121212211111221112212111212121221212121222212221112211111111111111111111111111", "positions_angstrom": [[5.265, 9.789, 6.07], [7.505, 5.828, 9.115], [9.744, 9.496, 12.848], [4.364, 3.748, 6.474], [8.543, 5.196, 10.232], [1.048, 6.106, 12.134], [2.082, 4.79, 7.125], [4.171, 7.804, 8.083], [0.012, 1.104, 6.796], [1.16, 9.273, 10.671], [4.382, 6.175, 7.802], [0.307, 8.926, 5.805], [2.952, 1.602, 7.279], [0.281, 2.532, 17.204], [6.403, 7.5, 11.424], [1.679, 3.555, 15.36], [0.385, 10.35, 18.471], [5.263, 8.869, 7.447], [0.69, 4.973, 10.993], [9.903, 2.849, 10.54], [6.665, 4.502, 8.595], [3.637, 7.725, 11.207], [1.813, 2.941, 9.041], [0.81, 10.486, 5.908], [8.691, 1.746, 10.58], [8.231, 9.89, 6.042], [8.861, 6.528, 13.112], [2.612, 4.406, 14.32], [1.45, 5.187, 13.4], [3.542, 9.263, 11.721], [0.596, 0.721, 8.294], [1.27, 2.039, 16.027], [0.13, 2.749, 13.029], [3.448, 6.298, 5.434], [4.139, 8.991, 5.143], [9.297, 0.3, 10.428], [2.354, 10.217, 11.175], [7.709, 2.162, 9.364], [2.056, 1.378, 8.612], [4.906, 6.971, 11.834], [9.276, 8.154, 9.651], [8.761, 7.268, 14.528], [6.602, 6.954, 9.876], [5.356, 1.289, 12.436], [9.929, 4.42, 10.128], [3.341, 3.49, 13.242], [1.498, 8.148, 5.014], [10.365, 4.466, 8.601], [5.738, 3.138, 19.388], [6.758, 9.815, 5.383], [2.825, 8.132, 7.224], [6.387, 3.104, 9.36], [8.307, 6.558, 7.894], [2.994, 7.885, 5.617], [3.858, 7.952, 9.624], [2.769, 0.675, 9.878], [6.365, 2.544, 12.288], [8.932, 0.849, 6.433], [6.428, 9.069, 11.807], [9.318, 9.075, 5.116], [3.603, 5.219, 6.694], [0.397, 2.699, 6.686], [4.455, 2.186, 7.081], [5.073, 0.924, 6.244], [5.928, 3.336, 10.906], [2.318, 6.89, 11.571], [5.297, 2.321, 8.48], [10.45, 8.149, 7.223], [1.056, 3.74, 7.795], [7.538, 6.786, 12.271], [9.045, 8.014, 8.053], [8.076, 9.159, 7.475], [2.221, 5.983, 23.941], [2.235, 4.908, 20.377], [9.216, 5.983, 23.938], [7.974, 6.573, 16.328], [8.168, 2.358, 16.315], [3.906, 5.876, 19.638], [9.08, 4.946, 13.2], [5.826, 8.974, 18.484], [9.21, 3.174, 23.997], [2.215, 0.733, 23.947], [0.468, 2.025, 23.575], [0.471, 0.771, 21.992], [7.711, 1.171, 19.996], [9.223, 9.862, 22.478], [9.221, 0.734, 23.949], [0.467, 3.497, 22.189], [3.968, 7.273, 23.574], [7.218, 2.906, 18.742], [5.671, 10.051, 20.24], [5.718, 8.423, 24.001], [7.395, 6.153, 19.843], [5.714, 0.732, 23.934], [1.891, 8.959, 18.67], [7.476, 0.766, 21.991], [2.219, 4.61, 22.47], [9.202, 5.15, 20.331], [4.544, 8.018, 16.872], [9.497, 2.21, 19.571], [9.174, 9.017, 18.416], [5.807, 2.029, 20.575], [9.214, 4.608, 22.472], [7.454, 6.019, 21.991], [0.57, 5.993, 19.858], [3.898, 0.974, 19.888], [5.596, 10.507, 16.851], [5.711, 4.613, 22.474], [2.221, 3.175, 23.998], [3.248, 5.598, 15.2], [2.218, 8.425, 23.999], [1.01, 7.447, 14.708], [2.224, 9.953, 20.401], [9.11, 9.936, 16.418], [7.473, 8.743, 22.189], [7.114, 0.191, 14.342], [5.714, 5.981, 23.952], [9.308, 4.784, 15.94], [3.956, 0.764, 21.986], [4.447, 9.752, 14.35], [5.719, 9.854, 22.47], [5.711, 3.173, 23.998], [7.932, 7.963, 19.599], [3.97, 8.74, 22.181], [1.946, 9.048, 16.608], [3.963, 2.024, 23.567], [3.718, 10.04, 16.22], [3.966, 3.487, 22.173], [5.458, 7.204, 19.54], [7.468, 7.272, 23.575], [0.471, 8.743, 22.179], [0.473, 6.02, 21.986], [7.461, 3.493, 22.179], [9.179, 3.587, 17.844], [0.471, 7.277, 23.569], [2.22, 9.861, 22.472], [3.973, 6.016, 21.99], [7.44, 0.494, 16.297], [7.296, 8.222, 17.199], [4.413, 2.591, 18.673], [7.464, 2.027, 23.57], [9.224, 8.423, 24.001], [7.879, 5.411, 18.033], [0.174, 7.911, 19.394], [2.432, 7.007, 18.917], [2.672, 1.255, 16.267], [5.77, 10.187, 13.227], [7.566, 10.487, 18.394], [6.701, 3.347, 13.628], [9.898, 9.211, 11.093], [4.374, 5.291, 17.801], [0.378, 1.105, 15.023], [9.211, 10.243, 20.377], [3.769, 9.959, 18.426], [5.701, 4.628, 20.156], [0.471, 1.022, 19.948], [1.71, 2.761, 11.95], [7.901, 1.951, 11.979], [0.773, 6.066, 16.196], [9.87, 7.499, 16.948], [0.243, 5.04, 18.131], [6.22, 5.984, 15.623], [8.801, 3.166, 14.279], [1.935, 0.703, 12.351], [4.618, 6.28, 16.332], [10.212, 7.022, 12.235], [10.536, 9.366, 14.917], [2.022, 1.87, 19.865]]}, "run_times": ["melt and quench of 2 cells with the learned potential PET-MAD, 64 runs (168 atoms): 2,435 to 5,540 s each on 4 vCPUs (AMD EPYC, Intel Xeon).", "r²SCAN relaxation, 128 runs (168 atoms): 388 to 6,854 s each on 16 vCPUs (AMD EPYC, Intel Xeon).", "HSE06 single point, 3 runs (168 atoms): 588 to 840 s each on 16 vCPUs (AMD EPYC)."]}